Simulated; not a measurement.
{"formula": "Y2Sc4Te9", "space_group": "P-3c1", "property": "spin–orbit splittings at the band edges", "method": {"name": "r²SCAN with spin–orbit coupling", "program": "dft", "known_error": "In our tests on 11 semiconductors with no atom heavier than tellurium, r²SCAN's split-off energies were typically 5% under the measured ones (in Carrier and Wei, arXiv:cond-mat/0403409), while its gaps are usually too narrow, and its spin splittings have had only one test against measurement (Sakano et al., arXiv:1205.3005)."}, "notes": ["The bands, and so the gap, were made self-consistent with spin–orbit coupling, with no atom moved.", "The crystal has an inversion, which with time reversal keeps every level twofold, so no band's spins are split.", "The remaining notes are on the crystal's structure and ground state.", "Without spin–orbit coupling, a narrow gap in r²SCAN+rVV10 of a compound of Sb, Te, Hg or Tl can be too wide as well as too narrow.", "With spin–orbit coupling a gap in r²SCAN+rVV10 is usually too narrow, so it needn't be nearer the real one than the gap without."], "caution": "The crystal's structure or ground state is in some doubt; see the notes after the results.", "structure": {"cell": {"a": 7.372, "c": 20.285}, "sites": [["Y", "4c", 0, 0, 0.1568], ["Sc", "4d", "1/3", "2/3", 0.0065], ["Sc", "4d", "1/3", "2/3", 0.3267], ["Te", "6f", 0.3308, 0, 0.25], ["Te", "12g", 0.014, 0.361, 0.9178]], "relaxed_in": "r²SCAN+rVV10", "starting_structure": "a calculated one from the Alexandria database"}, "values": {"r²SCAN_gap_without_the_coupling_eV": 0.93, "r²SCAN_gap_with_the_coupling_eV": 0.68, "valence_top_at": "Γ", "conduction_bottom_at": "M", "valence_spin_splitting_meV": 0, "valence_spin_splitting_coefficient_α_eV_Å": 0, "conduction_spin_splitting_meV": 0, "conduction_spin_splitting_coefficient_α_eV_Å": 0}, "ground_state": {"method": "r²SCAN+rVV10", "program": "dft", "energy_above_hull_meV_per_atom": 52, "magnetic_order": "none"}, "notes_on_the_results": {"notes": ["Without the coupling, the valence edge at Γ has three levels within 128 meV. With it, the second pair of levels there lies 95 meV lower than the first, and the third 637 meV lower. The closest fit to one threefold level has a split-off energy of 581 meV. That doesn't count as a value, since without the coupling another level lies 492 meV lower, and the coupling here may be strong enough to mingle the two.", "Without the coupling, the conduction edge isn't a threefold level that lies clear of the other bands, so it gets no split-off energy.", "The remaining notes are on the crystal's structure and ground state.", "The ground state's band edges weren't searched for again with spin–orbit coupling, so its gap with that may be too wide."]}, "run_times": {"this_property": ["r²SCAN single point (30 atoms, 9 k-points): 19 s on 4 vCPUs (Intel Xeon).", "r²SCAN single point (30 atoms, 50 k-points): 11 s on 16 vCPUs (Intel Xeon).", "r²SCAN single point with band energies, 2 runs (30 atoms, 36 k-points): 15 s (bands at 10 k-points) and 18 s (bands at 33 k-points) on 16 vCPUs (Intel Xeon).", "r²SCAN+SOC single point with band energies (30 atoms, 36 k-points, with a search for the band edges over many further k-points): 3.4 min on 16 vCPUs (Intel Xeon).", "Together these used 67 vCPU-minutes."]}}